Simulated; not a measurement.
{"step": "AlCl2I* → AlCl2* + I*", "face": "θ-CuAl₂(001)", "about": "Part of a network of reactions for the thermal atomic layer deposition of CuAl2 on itself. The slab was cut from the crystal at rev-vdW-DF2's lattice (a = 6.044, c = 4.870 Å), and is 7.1 Å thick, with its lowest 55% of atoms held and Al outermost. In rev-vdW-DF2 it had the lowest surface energy of 29 endings of 9 low-index faces that aren't polar, each in its smallest cell, at chemical potentials midway between those of the film's equilibria with its two neighbouring solids. In rev-vdW-DF2's tests of this slab with Cl, CO and an adatom, a finer k-mesh than the energies' moved an energy of adsorption by up to 0.07 eV (5.8%), a wider cell (where the site was the same) by 0.02 eV (1.8%), and more held layers by 0.10 eV (8.0%), where the percentages are of those energies' mean size. The film is taken to be this form of the crystal, though it may grow in another, or be amorphous.", "method": "Plane-wave PAW DFT in our DFT code. rev-vdW-DF2 made the structures and vibrations, from starts that learned potentials proposed, and r²SCAN+rVV10, optB88-vdW and RPBE are single points on those structures. optB88-vdW is close kin to rev-vdW-DF2, so their agreement shows little, and RPBE has no dispersion, so it binds large fragments too weakly. A star marks what is adsorbed. Each fragment is alone in its cell on a clean face, where a film that grows is crowded and rough. Energies are electronic, with no zero-point energy unless they say so. The slab is Al64Cu24, with its lowest 48 atoms held, in a cell of 1.46 nm² by 25 Å, with a dipole correction. Its k-mesh is 3×3 for structures and 3×3 for energies, which are extrapolated from a Gaussian smearing of 0.2 eV. Each energy had a search for lower electronic states. rev-vdW-DF2's also tested for a magnet, and the other methods have spin only where it found one. Wavenumbers are with the slab held still, so by the reduced mass the stretch of a bond to one of its atoms is too low, by up to about half where that atom is much the lighter. Reactants and products are each at their lowest found, and apart, from runs that aren't among those timed here. Free molecules and solids were relaxed in rev-vdW-DF2 too, in cells and meshes of their own, and each method has one cutoff for them and the slab. Atoms count as bonded within 1.22 times the sum of their covalent radii plus 0.1 Å, and hollows of different stacking aren't told apart.", "search": "The learned potential PET-MAD began 18 scans and 40 guesses with the bonds half made, and refined the lowest, which it also tried at 24 other places. Another learned potential climbed from 32 copies of the lowest tops. DFT tried 4 of the lowest paths, and a lower one may exist. Moves between sites and conformers are taken to be faster than the step. One calculator jumped between all these structures, which is the likely cause of any warning on its trajectory's energy.", "known_errors": ["Against 15 barriers of small molecules on Ru, Rh, Ir and NiAl, derived from measurements (three are those of functionals that match molecular beams, one of them RPBE), the mean absolute error was 0.41 eV (46% of the mean size) in rev-vdW-DF2, 0.50 (55%) in r²SCAN+rVV10, 0.35 (39%) in optB88-vdW and 0.16 (18%) in RPBE. On average rev-vdW-DF2 put the 7 from the gas 0.56 eV (77%) too low, the 5 splittings on the surface 0.29 eV (31%) too low and the 3 recombinations 0.28 eV (22%) too high. In rev-vdW-DF2, 29 differences between them of over 0.2 eV (0.87 on average) were 58% off, and 86% had the right sign. So rev-vdW-DF2 missed our pass mark (0.2 eV and 25%, with differences under 50% off and 85% right in sign). RPBE met it. Trends between faces are barely tested. No measured case had a halogen, a precursor or a large ligand, or was on Mo or a silicide.", "In all 26 whole reactions that were checked against tabulated enthalpies (of metal halides, carbonyls and RuO₄), all four methods put the way from the gaseous precursor to the film too far uphill, by a mean 1.6 to 1.9 eV a molecule (47% to 57% of the mean size). Their spread doesn't show this error, and how it's shared among the steps is unknown.", "A random 162 steps were searched again on PET-MAD alone, about three times as hard and from another seed. In rev-vdW-DF2 its top was over 0.1 eV lower (about 14% of a typical barrier) in 24, and that much higher in 11. Only 10 of the lower ones were converged saddles that lead to the products, and those were at most 0.5 eV lower.", "As a test of the program alone, VASP made r²SCAN+rVV10 single points on the same structures for 1099 steps of smaller fragments without spin. Its barriers differed from our DFT code's by a mean 0.004 eV (0.6% of their mean size), and by at most 0.03."], "outcome": "The top is a saddle that was converged on DFT's forces, with a negative curvature along its mode. DFT relaxations from its two sides gave the structures before and after it. Those could stop at 0.05 eV/Å, so either may be a shelf and no true minimum.", "top_above_the_reactants_eV": {"rev-vdW-DF2": 0.29, "r²SCAN+rVV10": 0.32, "optB88-vdW": 0.32, "RPBE": 0.32, "range": "0.03 eV, 10% of their mean size (0.03 eV without RPBE)"}, "top_above_the_free_molecule_eV": {"rev-vdW-DF2": -1.7, "r²SCAN+rVV10": -1.64, "optB88-vdW": -1.77, "RPBE": -0.91, "range": "0.86 eV, 57% of their mean size (0.13 eV without RPBE)", "signs": "agree"}, "reaction_energy_eV": {"rev-vdW-DF2": 0.03, "r²SCAN+rVV10": -0.12, "optB88-vdW": 0.04, "RPBE": 0.05, "range": "0.17 eV, of values near zero (0.16 eV without RPBE)", "signs": "differ"}, "rates": {"about": "By transition-state theory, at kT/h over the highest in free energy of the top and the two sides, with no tunnelling, diffusion or count of equivalent paths. Where two fragments meet, a constant is per site, and is to be multiplied by both coverages. The adsorbate's atoms vibrate harmonically on a rigid slab, with imaginary modes and those under 50 cm⁻¹ raised to that, which understates the entropy of what is loosely bound.", "°C": [200, 300, 400], "forward": {"rev-vdW-DF2_zero_point_change_to_the_top_eV": -0.01, "rev-vdW-DF2_prefactor_over_the_top_at_300_°C_per_s": "3.2e+12", "log10_rate_constant_per_s": {"rev-vdW-DF2": [9.5, 10.1, 10.4], "r²SCAN+rVV10": [9.2, 9.8, 10.2], "optB88-vdW": [9.2, 9.8, 10.2], "RPBE": [9.2, 9.8, 10.2], "range": [0.3, 0.3, 0.2], "range_without_RPBE": [0.3, 0.3, 0.2]}}, "backward": {"rev-vdW-DF2_zero_point_change_to_the_top_eV": -0.01, "rev-vdW-DF2_prefactor_over_the_top_at_300_°C_per_s": "2.3e+12", "log10_rate_constant_per_s": {"rev-vdW-DF2": [9.7, 10.2, 10.5], "r²SCAN+rVV10": [7.7, 8.5, 9.1], "optB88-vdW": [9.5, 10.0, 10.4], "RPBE": [9.6, 10.1, 10.4], "range": [2.0, 1.7, 1.4], "range_without_RPBE": [2.0, 1.7, 1.4]}}, "from_the_gas": {"about": "Of an ideal gas that is trapped at every collision, and then either leaves or takes this step, on 15 sites a nm².", "collisions_per_site_and_s_at_10_Pa": [5400.0, 4900.0, 4500.0], "log10_chance_per_collision": {"rev-vdW-DF2": [0.0, 0.0, 0.0], "r²SCAN+rVV10": [0.0, 0.0, 0.0], "optB88-vdW": [0.0, 0.0, 0.0], "RPBE": [0.0, 0.0, 0.0], "range": [0.0, 0.0, 0.0], "range_without_RPBE": [0.0, 0.0, 0.0]}}}, "in_rev-vdW-DF2": {"apart": {"AlCl2I*": "Al to 1 Al; Cl to 1 Al; I to 1 Al", "AlCl2*": "Al to 2 Al; Cl to 1 Al", "I*": "I to 2 Al"}, "along_the_path": {"before": {"eV_against_the_top_on_the_structures_mesh": -0.17, "parting_Al1–I4_Å": 2.66, "bonded": "Al to 2 Al; Cl to 1 Al; I to 1 Al"}, "top": {"eV_against_the_top_on_the_structures_mesh": 0.0, "parting_Al1–I4_Å": 3.28, "bonded": "Al to 3 Al; Cl to 1 Al; I to 1 Al"}, "after": {"eV_against_the_top_on_the_structures_mesh": -0.02, "parting_Al1–I4_Å": 3.91, "bonded": "Al to 3 Al; Cl to 1 Al; I to 1 Al"}}, "at_the_top": {"bonds_to_the_slab_Å": {"Al1–Al(s)": [2.69, 2.72, 2.95], "Cl2–Al(s)": [2.43], "I4–Al(s)": [2.67]}, "own_bonds_Å": {"Al1–Cl2": 2.3, "Al1–Cl3": 2.12}, "bader_charge_e": -1.16, "bader_charges_e": {"Al1": 1.2, "Cl2": -0.88, "Cl3": -0.81, "I4": -0.66}, "work_function_eV": {"clean": 4.06, "with_it": 4.81}, "largest_move_of_a_slab_atom_Å": 0.36, "wavenumbers_cm-1": "19i 29 42 65 71 92 109 115 142 168 326 503", "structure_Å": "Al1 0.00 0.00 2.30; Cl2 -2.01 1.10 2.54; Cl3 1.00 -0.30 4.15; I4 -1.98 -2.56 2.84; Al(s) 0.02 -1.42 -0.02; Al(s) 1.12 1.38 0.28; Al(s) -1.97 0.55 0.17; Al(s) -2.81 -2.55 0.30"}}, "notes": ["No barrier was sought between the gas and its adsorbed state."], "run_times": ["a search for a fragment's poses with the learned potential PET-MAD (92 atoms): 450 s on 16 vCPUs (AMD EPYC).", "a search for a step's saddles with the learned potential PET-MAD (92 atoms): 672 s on 16 vCPUs (AMD EPYC).", "rev-vdW-DF2 search for a saddle and its ends in our DFT code, with the learned potential PET-MAD choosing the steps, 2 runs (92 atoms): 723 to 1,022 s each on 16 vCPUs (AMD EPYC).", "rev-vdW-DF2 relaxation of a slab in our DFT code (88 atoms): 45 s on 16 vCPUs (AMD EPYC).", "rev-vdW-DF2 single point on a slab in our DFT code, with a search for lower electronic states, 3 runs (88 to 92 atoms): 29 to 269 s each on 16 vCPUs (AMD EPYC).", "r²SCAN+rVV10 single point on a slab in our DFT code, with a search for lower electronic states, 2 runs (88 to 92 atoms): 112 to 258 s each on 16 vCPUs (AMD EPYC).", "optB88-vdW single point on a slab in our DFT code, with a search for lower electronic states, 2 runs (88 to 92 atoms): 32 to 66 s each on 16 vCPUs (AMD EPYC).", "RPBE single point on a slab in our DFT code, with a search for lower electronic states, 2 runs (88 to 92 atoms): 34 to 35 s each on 16 vCPUs (AMD EPYC).", "searches for saddles and their ends with a learned potential, and not DFT (92 atoms): 9 s on one shared H100.", "rev-vdW-DF2 force constants of an adsorbate by finite differences in our DFT code (92 atoms): 750 s on 16 vCPUs (AMD EPYC)."]}